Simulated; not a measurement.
{"formula": "Y2MoO6", "space_group": "C2/c", "property": "pair of antisites", "of": {"defect": "Mo and Y on each other's sites", "charge": 0}, "method": {"name": "r²SCAN supercell, relaxed in a fixed cell", "program": "dft", "known_error": "It wasn't checked against measurement; in seven tests a larger cell changed it by up to 0.34 eV, and may change it by more where the two atoms aren't neighbours or leave their sites."}, "notes": ["Two nearby atoms of unlike elements, from among Mo and Y, were exchanged in a supercell of 108 atoms that repeats every 11.0 Å, and all atoms were relaxed in the fixed cell.", "Only the neutral defect was calculated, though in a crystal with a gap a charged one may cost less.", "An element's sites are numbered in the order in which the structure lists them.", "The remaining notes are on the crystal's structure and ground state.", "The gap in r²SCAN is typically 20 to 30% too narrow, by our tests."], "values": {"energy_to_exchange_two_nearby_atoms_eV": 2.51}, "structure": {"cell": {"a": 16.382, "b": 11.033, "c": 5.353, "beta": 108.42}, "sites": [["Y", "4e", 0, 0.1076, 0.25], ["Y", "4e", 0, 0.6359, 0.25], ["Y", "8f", 0.1679, 0.1162, 0.8788], ["Mo", "8f", 0.1544, 0.3594, 0.4398], ["O", "8f", 0.0722, 0.2356, 0.5835], ["O", "8f", 0.08, 0.4683, 0.4872], ["O", "8f", 0.0917, 0.0187, 0.0784], ["O", "8f", 0.1061, 0.2799, 0.1339], ["O", "8f", 0.2279, 0.2963, 0.7411], ["O", "8f", 0.2354, 0.448, 0.3642]], "relaxed_in": "r²SCAN", "starting_structure": "a measured one from the Crystallography Open Database"}, "ground_state": {"method": "r²SCAN", "program": "dft", "energy_above_hull_meV_per_atom": 0, "magnetic_order": "none"}, "notes_on_the_results": {"notes": ["The cheapest pair is Mo–Y1 (3.68 Å), whose exchange takes 2.51 eV.", "The mean distance to the atoms that were nearest to each site goes from 1.80 to 2.14 Å with Y on Mo's site (4 O) and from 2.29 to 1.98 Å with Mo on Y1's site (6 O, which end at 1.82 to 2.28 Å). The distances that shorten by 0.4 Å or more, to under 3.6 Å, are 2 Mo–O from 2.29 to 1.83 Å, 1 O–Y from 2.65 to 2.19 Å, 1 O–O from 3.61 to 2.77 Å, 2 O–O from 3.49 to 2.81 Å, 2 O–O from 3.70 to 3.01 Å and 1 O–O from 3.99 to 3.43 Å.", "The crystal's gap in r²SCAN is 2.39 eV, and the swap leaves no level deep in it, and no free electrons or holes. Its empty levels lie down to about 0.2 eV under the conduction band.", "A learned potential (PET-OMat) gave DFT its first guesses, and found no other low minimum by pushing the atoms around this pair, leaving aside any in which it goes back. Also relaxed: Mo–Y3 (3.82 Å), 0.09 eV higher; Mo–Y3 (3.89 Å) from its first guess, 0.25 eV higher; Mo–Y3 (3.89 Å) from a pushed guess, 0.33 eV higher; Mo–Y3 (3.53 Å), 0.69 eV higher; Mo–Y2 (3.89 Å), 0.83 eV higher; Mo–Y3 (3.96 Å) from a pushed guess, 0.85 eV higher; Mo–Y3 (3.96 Å) from its first guess, 0.88 eV higher. Further pairs were relaxed only with that potential, which puts Mo–Y2 (3.44 Å) and Mo–Y2 (3.76 Å) higher, though it can misrank them."]}, "run_times": {"this_property": ["The learned potential PET-OMat, relaxations of a supercell with an antisite pair (108 atoms, 8 defect positions): 2.1 min on 16 vCPUs (Intel Xeon).", "r²SCAN relaxation in a fixed cell, 9 runs (108 atoms, 4 k-points): from 42 s (6 steps) to 77 s (10 steps) on 16 vCPUs (AMD EPYC), summing to 7.6 min.", "r²SCAN single point, 19 runs: from 12 s (36 atoms, 48 k-points) to 86 s (108 atoms, 16 k-points) on 16 vCPUs (AMD EPYC), summing to 16 min.", "r²SCAN single point (36 atoms, 12 k-points): 25 s on 4 vCPUs (Intel Xeon Platinum 8175M).", "Together these used 6.8 vCPU-hours.", "Its runs, timed or not, include those on the perfect crystal."]}}